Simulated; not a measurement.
{"formula": "Co2PdPtSi2", "space_group": "P4mm", "property": "magnetic ordering temperature, exchange couplings and magnons", "method": {"name": "r²SCAN linear response, with a classical Monte Carlo", "program": "The DFT code and UppASD 6.0.2"}, "notes": ["The spins are turned slightly, with all the electrons free to relax, and the energy is mapped on E = −Σ J e·e over pairs of unit vectors, so a positive J favours parallel spins.", "The model leaves out anisotropy, which can hold a collinear order against a small gain.", "The Curie–Weiss temperature is much rougher than an ordering temperature, and can have the wrong sign where couplings compete.", "A coupling's neighbours are the number of such pairs that an atom of its first site has, on average.", "The values leave out spin–orbit coupling.", "The remaining notes are on the crystal's structure and ground state.", "r²SCAN puts the magnetic metals Cr, Fe and Co too low in energy beside many of their compounds, so one that has been made can seem unstable, most of all where that element is among its competing phases."], "caution": "Some of these results are doubtful; see the notes after them.", "values": {"curie_temperature_K": null, "mean_field_temperature_K": null, "curie_weiss_temperature_K": 22, "model_keeps_the_order": false, "magnon_bandwidth_meV": null, "mean_spins_with_what_they_induce_μB": {"Co": 0.27}, "chief_couplings": [{"pair": "Co–Co", "distance_Å": 2.51, "neighbours": 4, "J_meV": 1.77}, {"pair": "Co–Co", "distance_Å": 3.55, "neighbours": 2, "J_meV": -0.15}, {"pair": "Co–Co", "distance_Å": 3.55, "neighbours": 2, "J_meV": 0.01}, {"pair": "Co–Co", "distance_Å": 5.02, "neighbours": 4, "J_meV": -0.74}, {"pair": "Co–Co", "distance_Å": 5.62, "neighbours": 8, "J_meV": 0.09}, {"pair": "Co–Co", "distance_Å": 6.94, "neighbours": 4, "J_meV": -0.18}, {"pair": "Co–Co", "distance_Å": 6.94, "neighbours": 4, "J_meV": -0.13}, {"pair": "Co–Co", "distance_Å": 7.53, "neighbours": 4, "J_meV": -0.28}, {"pair": "Co–Co", "distance_Å": 8.19, "neighbours": 8, "J_meV": 0.13}, {"pair": "Co–Co", "distance_Å": 8.19, "neighbours": 8, "J_meV": -0.1}]}, "structure": {"cell": {"a": 3.552, "c": 5.963}, "sites": [["Co", "2c", 0.5, 0, 0], ["Pd", "1a", 0, 0, 0.3694], ["Pt", "1b", 0.5, 0.5, 0.6348], ["Si", "1a", 0, 0, 0.7665], ["Si", "1b", 0.5, 0.5, 0.2343]], "relaxed_in": "r²SCAN", "starting_structure": "a calculated one from the Open Quantum Materials Database"}, "ground_state": {"method": "r²SCAN", "program": "dft", "energy_above_hull_meV_per_atom": 74, "magnetic_order": "ferromagnetic", "kind_of_order_is_decided_in_this_method": false}, "notes_on_the_results": {"notes": ["In this calculation it is a metal.", "All of one atom's couplings add up to: Co +5.76 meV. The model fades them out between 12 and 24 Å, and each sum is of the faded ones, though the chief couplings are given whole. Couplings that aren't listed change these sums markedly.", "Cooled in UppASD, the model ends in a spiral or canted state, 0.61 meV per spin below this order. That gain is 17.4% of the cooled state's energy. In that state the Co–Co pairs at 2.51 Å that are parallel in this order have a mean cosine of +0.30, and the Co–Co pairs at 5.02 Å that are parallel in this order have a mean cosine of −0.81.", "In a classical Monte Carlo (UppASD) the cooled state orders at 16 K, against 27 K in mean field. Since that state isn't the collinear order that was calculated, neither of its temperatures is given as a value. Couplings from small turns may not hold so far from the calculated order, so they suggest only that turning some spins would lower it. In one direction its order has next to no stiffness, since its layers or chains are hardly coupled or since couplings cancel, and a lone layer or chain of such spins never quite orders. So the Monte Carlo's figure is only an estimate: the temperature at which the order spreads across the finite sample that was simulated, or across one of its layers. Whether and where the real crystal orders would depend on its anisotropy and on quantum fluctuations, which are left out.", "The response is on a k-mesh of 1,372 points, with a smearing of 0.1 eV.", "A metal's distant couplings converge slowly. In our test on 142 metals of up to 16 atoms, by the force theorem, a k-mesh 1.5 times as fine, with the couplings faded out by 36 Å, changed the mean-field temperature by a median 1%. It changed those stiffnesses and magnon speeds that we would give as values by a median 3%, and one in ten by over 14%, and it reversed the order's stability against small turns in 9 of the metals.", "The remaining notes are on the crystal's structure and ground state.", "The magnetic order is undecided, since the lowest states are too close to rank with confidence. DFT often gives a metal weak moments that the real one lacks, so this one's may not be real."]}, "run_times": {"this_property": ["r²SCAN single point (6 atoms, 192 k-points, spin-polarised, light settings): 8 s on 4 vCPUs (AMD EPYC).", "r²SCAN single point with exchange couplings (6 atoms, 1,372 k-points, spin-polarised): 30 min on 8 vCPUs (Intel Xeon).", "UppASD, classical Heisenberg Monte Carlo temperature scan with the model's ground state (2 spins and 1,556 couplings per cell, supercells of some thousands of spins): 11 min on 4 vCPUs (AMD EPYC).", "Together these used 4.8 vCPU-hours."]}}